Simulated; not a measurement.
{"formula": "Ca2Ni4GeP3", "space_group": "P-4m2", "property": "Bader charges", "method": {"name": "r²SCAN, with Bader's analysis of the density", "program": "our DFT code", "known_error": "In our tests on over 100 crystals, our DFT code's and VASP's mean charges of an element differed by 0.01 e in the median, and by about 0.3 e at most, in perchlorates, where our DFT code's match a calculation with all the electrons."}, "notes": ["Sites are numbered by element in the order of the structure's list, and are given only where an element's atoms differ by 0.05 e or more.", "A Bader charge is not an oxidation state: in a salt it's usually smaller, and in an alloy it also counts how the atoms share the space.", "Our own script averages the atoms' charges, and gives any maximum of the density on a bond between two like atoms of a non-metal or metalloid to those atoms.", "Electrons between the atoms, as in an electride, count as an atom's unless the density has a maximum there."], "structure": {"cell": {"a": 3.939, "c": 9.428}, "sites": [["Ca", "2g", 0, 0.5, 0.2451], ["Ni", "1a", 0, 0, 0], ["Ni", "1b", 0.5, 0.5, 0], ["Ni", "2g", 0, 0.5, 0.6309], ["Ge", "1c", 0.5, 0.5, 0.5], ["P", "1d", 0, 0, 0.5], ["P", "2g", 0, 0.5, 0.8721]], "relaxed_in": "r²SCAN", "starting_structure": "a calculated one from the Alexandria database"}, "values": {"mean_charges_e": {"Ca": 1.38, "Ni": -0.11, "Ge": 0.03, "P": -0.78}, "charges_of_unlike_sites_e": {"Ni1": 0.04, "Ni2": 0.04, "Ni3": -0.27, "P1": -0.64, "P2": -0.85}, "mean_basin_volumes_Å3": {"Ca": 12.2, "Ni": 12.9, "Ge": 15.8, "P": 18.2}}, "ground_state": {"method": "r²SCAN", "program": "our DFT code", "energy_above_hull_meV_per_atom": 38, "magnetic_order": "none"}, "run_times": {"this_property": ["Our DFT code, r²SCAN single point with Bader charges (10 atoms, 588 k-points): 66 s on 4 vCPUs (Intel Xeon)."]}}